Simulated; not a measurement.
{"formula": "Sc3CoGa3Si2", "space_group": "P-62m", "property": "Bader charges", "method": {"name": "r²SCAN, with Bader's analysis of the density", "program": "our DFT code", "known_error": "In our tests on over 100 crystals, our DFT code's and VASP's mean charges of an element differed by 0.01 e in the median, and by about 0.3 e at most, in perchlorates, where our DFT code's match a calculation with all the electrons."}, "notes": ["A Bader charge is not an oxidation state: in a salt it's usually smaller, and in an alloy it also counts how the atoms share the space.", "Our own script averages the atoms' charges, and gives any maximum of the density on a bond between two like atoms of a non-metal or metalloid to those atoms.", "Electrons between the atoms, as in an electride, count as an atom's unless the density has a maximum there.", "The remaining notes are on the crystal's structure and ground state.", "r²SCAN puts the magnetic metals Cr, Fe and Co too low in energy beside many of their compounds, so one that has been made can seem unstable, most of all where that element is among its competing phases."], "structure": {"cell": {"a": 6.535, "c": 3.937}, "sites": [["Sc", "3f", 0.4033, 0, 0], ["Co", "1a", 0, 0, 0], ["Ga", "3g", 0.761, 0, 0.5], ["Si", "2d", "1/3", "2/3", 0.5]], "relaxed_in": "r²SCAN", "starting_structure": "a calculated one from the Alexandria database"}, "values": {"mean_charges_e": {"Sc": 1.5, "Co": -0.94, "Ga": -0.21, "Si": -1.47}, "mean_basin_volumes_Å3": {"Sc": 11.2, "Co": 16.0, "Ga": 16.6, "Si": 23.1}}, "ground_state": {"method": "r²SCAN", "program": "our DFT code", "energy_above_hull_meV_per_atom": 23, "magnetic_order": "none"}, "run_times": {"this_property": ["Our DFT code, r²SCAN single point with Bader charges (9 atoms, 832 k-points): 30 s on 4 vCPUs (AMD EPYC)."]}}